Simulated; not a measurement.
{"formula": "Cu2CdTe3O8Cl2", "space_group": "P2/c", "property": "effective masses", "method": {"name": "r²SCAN+rVV10 without spin–orbit coupling or phonons, as the bare bands' conductivity masses, averaged over each edge's carriers at 300 K", "program": "The DFT code and BoltzTraP2 26.3.1"}, "notes": ["A carrier's mass is the harmonic mean over directions.", "The distance to the next band is the least at one k-point, among the states within 0.1 eV of the edge.", "The moments are held in their order, which a real crystal may have lost at 300 K. Another order, even of nearly the same energy, can halve or double a heavy mass.", "Coordinates of k are in the reciprocal axes of the conventional cell.", "The remaining notes are on the crystal's structure and ground state.", "r²SCAN binds monovalent Cu in oxides too weakly against divalent Cu and the metal, by about 0.1 eV for each Cu atom in our test against measurement. So it makes Cu₂O unstable against CuO and Cu, though the real one is stable. r²SCAN binds monovalent Cu in halides too weakly against divalent Cu and the metal, by 0.3 to 0.5 eV for each Cu atom in our tests against measurement. So it makes the real CuCl, CuBr and CuI unstable, and halides with less Cu too stable.", "Without a U, the gap in r²SCAN+rVV10 of a compound with moments on an open d shell can be several times too narrow.", "r²SCAN+rVV10 can choose the wrong magnetic order, or give one to a crystal that really has none."], "caution": "Some of these results are doubtful; see the notes after them.", "structure": {"cell": {"a": 8.503, "b": 7.907, "c": 7.932, "beta": 100.19}, "sites": [["Cu", "4g", 0.3563, 0.0973, 0.4134], ["Cd", "2e", 0, 0.8342, 0.25], ["Te", "2e", 0, 0.2524, 0.25], ["Te", "4g", 0.3379, 0.3308, 0.0679], ["Cl", "4g", 0.2568, 0.2985, 0.6847], ["O", "4g", 0.118, 0.2605, 0.0301], ["O", "4g", 0.1308, 0.0774, 0.3566], ["O", "4g", 0.3527, 0.319, 0.3097], ["O", "4g", 0.4121, 0.1058, 0.0488]], "relaxed_in": "r²SCAN+rVV10", "starting_structure": "a calculated one from the Materials Cloud three-dimensional crystals database, as copied in the data set Massive Atomic Diversity"}, "values": {"electron_mass_mₑ": 15, "electron_masses_by_direction_mₑ": {"at 6° from [101]": 8.9, "at 2° from [10−1]": 15, "along b": 45}, "electron_mass_within_layers_mₑ": 11, "electron_density_of_states_mass_mₑ": 12, "effective_density_of_conduction_states_at_300_K_per_cm3": 1e+21, "conduction_bottom_at": "zone-boundary point k = (0.5, 0.5, 0)", "distance_to_the_next_conduction_band_of_its_spin_eV": 0.0, "hole_mass_mₑ": 5.8, "hole_masses_by_direction_mₑ": {"along c": 3.4, "along b": 4.9, "normal to the bc plane": 48}, "hole_mass_within_layers_mₑ": 6.3, "hole_density_of_states_mass_mₑ": 4.7, "effective_density_of_valence_states_at_300_K_per_cm3": 2.6e+20, "valence_top_at": "Γ", "distance_to_the_next_valence_band_of_its_spin_eV": 0.1}, "ground_state": {"method": "r²SCAN+rVV10", "program": "dft", "energy_above_hull_meV_per_atom": 7, "magnetic_order": "antiferromagnetic"}, "notes_on_the_results": {"notes": ["HSE06 puts the conduction bottom at Γ, so the electrons' masses may differ from these.", "The gap of these bands, 1.67 eV, is well under HSE06's, 3.89, but HSE06 can overstate the gaps of such compounds, so either may be the nearer."], "on_the_method": {"known_error": "We have no test on magnets or on bands as narrow as its electrons' and holes', whose masses depend strongly on the functional, and whose real carriers often hop as small polarons."}}, "run_times": {"this_property": ["r²SCAN+rVV10 single point with band energies, 5 runs (32 atoms, 80 k-points, spin-polarised): from 79 s (bands at 40 k-points) to 7.3 min (bands at 320 k-points) on 16 vCPUs (AMD EPYC), summing to 23 min.", "BoltzTraP2, band interpolation and Boltzmann transport (32 atoms, 10 bands, 396 irreducible k-points): 4 s on 4 vCPUs (AMD EPYC).", "Together these used 6.1 vCPU-hours."]}}